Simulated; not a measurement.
{"formula": "Ba3Bi2(PO4)4", "space_group": "C2/c", "property": "point defect", "of": {"defect": "Pb on Bi's site"}, "method": {"name": "HSE06 supercell at one k-point, with the atoms held where r²SCAN left them after a search in PBEsol, and corrected for its size", "program": "VASP 6.6.1, with our DFT code for the band gap and the permittivities, and pydefect 0.10.1 for the correction", "known_error": "Only two deep acceptors' levels were checked, which were 0.06 and 0.13 eV deeper than measured; it binds localised holes less deeply than our study in r²SCAN, by up to 2 eV in the widest gaps."}, "notes": ["Charges from +1 to −1 were calculated, in a supercell of 100 atoms whose images lie 11.1 Å apart. There, at one mean-value k-point, away from Γ, VASP relaxed nine defect structures with PBEsol, and then, with r²SCAN, the best at each charge that the defect held. A relaxation stops, often at its first step in the second functional, once it is predicted to gain under 4 meV more in the first or 8 meV in the second, and that gain is counted. One that runs out of steps may have up to 50 meV left. The size correction (after Kumagai and Oba) uses a static permittivity of 9 to 26 by axis.", "Spin–orbit coupling is left out, and could move a level in the 6p shell of Pb by half an eV or more, though hardly one in its 6s shell.", "Only the nearest neighbours are listed, so longer bonds may be left out.", "In such a compound of Bi, HSE06's gap may be too wide as well as too narrow, and the levels' depths err with it.", "The remaining notes are on the crystal's structure and ground state.", "With spin–orbit coupling a gap in r²SCAN is usually too narrow, so it needn't be nearer the real one than the gap without."], "caution": "Some of these results are doubtful; see the notes after them.", "structure": {"cell": {"a": 20.474, "b": 8.804, "c": 8.739, "beta": 109.99}, "sites": [["Ba", "4e", 0, 0.0548, 0.25], ["Ba", "8f", 0.2166, 0.0622, 0.7744], ["Bi", "8f", 0.0812, 0.4418, 0.6843], ["P", "8f", 0.1112, 0.2127, 0.9876], ["P", "8f", 0.1447, 0.3061, 0.4508], ["O", "8f", 0.0651, 0.319, 0.4031], ["O", "8f", 0.0737, 0.0889, 0.0467], ["O", "8f", 0.0795, 0.3736, -0.0034], ["O", "8f", 0.0949, 0.1934, 0.7987], ["O", "8f", 0.1695, 0.4263, 0.3517], ["O", "8f", 0.1733, 0.358, 0.6347], ["O", "8f", 0.1708, 0.1485, 0.4386], ["O", "8f", 0.1896, 0.2079, 0.0731]], "relaxed_in": "r²SCAN", "starting_structure": "a measured one from the Crystallography Open Database"}, "values": {"host_band_gap_eV": 5.54, "stable_charges": null, "transition_levels": [{"charges": "+1/-1", "above_valence_band_eV": null, "below_conduction_band_eV": null}]}, "ground_state": {"method": "r²SCAN", "program": "our DFT code", "energy_above_hull_meV_per_atom": 0, "magnetic_order": "none"}, "notes_on_the_results": {"notes": ["VASP then ran HSE06 on four of the defect's structures and on the perfect cell, with the atoms held. Those are the states that were stable in r²SCAN or might become so, and the hybrid hasn't tested any other charge. The valence-band top is the perfect cell's highest level, moved by r²SCAN's step from its k-point to the true top, and the gap of 5.5 eV is HSE06's by our DFT code. These values leave out spin–orbit coupling, which narrows the ground state's gap by 0.78 eV.", "The study in r²SCAN has these doubts. A hole traps itself beside it by 1.18 eV, and in the perfect crystal by 1.18 eV, so the defect hardly binds it, and the energy and levels at a charge of 0 aren't counted. The hybrid ran only on its structures, so a level beside a charge of 0 isn't settled here either.", "As the Fermi level rises through the gap, the defect's charge seems to go from +1 to −1. (+1/−1) isn't settled, and came out 1.06 eV above the valence-band top and 4.48 eV below the conduction-band bottom. It takes more than one electron at once (negative U), and there the charge 0 lies 0.20 eV higher.", "Counting from the valence-band top, the study from r²SCAN's energies, in the same gap, has (+1/0) at 1.04 eV; (0/−1) at 1.18 eV. That study's energy at a charge of 0 isn't plain r²SCAN's, whose self-interaction tends to spread a carrier. The trapped hole's energy is taken from its orbital, as calculated in the same structure without that carrier. Not all of that study's levels are settled.", "At a charge of −1, it has 5 O at 2.35 to 2.85 Å, where Bi had 6 O at 2.20 to 2.81 Å (of which 1 O is now 2.91 Å away). At a charge of +1, it has 6 O at 2.17 to 2.31 Å, where Bi had 5 O at 2.20 to 2.60 Å, and lies 0.3 Å off the site, and 2 O atoms have moved 0.7 Å towards the defect's site.", "With self-interaction taken out, the study in r²SCAN traps a hole 1.18 eV from the valence-band top, at a charge of 0. Methods can differ by half an eV or more on such a carrier, even on one structure.", "The remaining notes are on the crystal's structure and ground state.", "The ground state's band edges weren't searched for again with spin–orbit coupling, so its gap with that may be too wide.", "Without spin–orbit coupling, a wide gap in r²SCAN of an oxide of Bi is typically within about 10% of the measured edge of absorption."]}, "run_times": {"this_property": ["Our DFT code, r²SCAN single point (50 atoms, 16 k-points): 9 s on 16 vCPUs (AMD EPYC).", "Our DFT code, HSE06 single point with band energies (50 atoms, 9 k-points, bands at 2 k-points): 3.1 min on 16 vCPUs (AMD EPYC).", "Our DFT code, r²SCAN single point with band energies (50 atoms, 32 k-points, bands at 4 k-points): 10 s on 16 vCPUs (AMD EPYC).", "Our DFT code, r²SCAN DFPT Γ-point phonons, permittivity and Born charges with their ground state (50 atoms, 16 k-points, further k-points of its own for the field's response): 2.1 min on 16 vCPUs (AMD EPYC).", "pydefect, finite-size charge corrections, 20 runs: 2 to 4 s each on 4 vCPUs, summing to 51 s.", "Its runs, timed or not, include those on the perfect crystal, and the semilocal search for the defect's structures."]}}